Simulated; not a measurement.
{"material": "amorphous Si₇₀N₂₂H₈ at 2.144 g/cm³", "nominal_atomic_percent": {"H": 8.0, "N": 22.0, "Si": 70.0}, "how_its_cells_were_made": "Learned potentials (NEPs) cooled 6 melts of about 107 atoms (starting temperature 3000 to 3600 K) at 6.7 to 110 K/ps, at the stated density. Of several coolings of each, the amorphous one of lowest energy was annealed by the learned potential PET-MAD. The amorphous ones were 6 from NEP89. VASP, in r²SCAN+rVV10 without spin, then relaxed each glass's atoms at 0 K. Springs hindered gas molecules from forming while it was hot. The density is an input. So fast a quench leaves far more dangling bonds than a real film has, and the composition may really crystallise or unmix.", "cell": "Number 4 of 6. One cell's values scatter about the glass's.", "atoms_in_the_cell": {"H": 8, "N": 24, "Si": 75}, "structure": {"method": "A learned potential's quench, last relaxed in r²SCAN+rVV10 by our DFT code.", "cubic_cell_side_angstrom": 12.381, "positions_angstrom": {"H": [[10.88, 12.24, 1.29], [5.86, 2.34, 8.78], [0.68, 7.2, 11.35], [1.9, 7.08, 3.21], [10.97, 1.28, 10.97], [12.01, 12.13, 4.44], [11.21, 7.98, 8.86], [11.68, 2.01, 5.94]], "N": [[9.85, 6.54, 0.96], [10.09, 12.18, 1.92], [8.57, 7.89, 5.14], [0.28, 2.67, 0.14], [8.49, 2.1, 1.78], [9.83, 9.74, 3.45], [9.49, 4.54, 2.85], [0.29, 4.88, 8.72], [9.18, 10.46, 6.01], [11.5, 4.96, 11.52], [9.82, 1.9, 4.16], [10.82, 7.07, 3.53], [6.76, 10.02, 4.52], [12.11, 4.95, 1.95], [8.4, 11.31, 8.51], [7.19, 9.13, 7.39], [6.67, 4.33, 1.91], [11.17, 11.98, 5.0], [1.87, 5.07, 0.02], [8.19, 12.05, 3.34], [11.88, 9.31, 5.18], [9.5, 0.93, 6.91], [8.88, 4.19, 0.11], [7.11, 12.26, 6.05]], "Si": [[11.67, 4.12, 9.95], [1.79, 9.51, 7.84], [9.2, 0.98, 2.84], [1.93, 5.6, 9.0], [4.75, 2.8, 9.68], [7.83, 9.33, 5.76], [3.95, 10.39, 7.67], [12.13, 4.82, 7.02], [3.19, 4.66, 1.14], [1.26, 11.62, 0.26], [5.35, 3.65, 0.88], [2.44, 11.16, 4.04], [4.8, 6.93, 6.51], [9.78, 7.78, 8.47], [5.53, 8.73, 7.77], [1.95, 6.43, 11.24], [4.38, 6.74, 1.21], [3.72, 9.85, 2.64], [3.3, 3.16, 6.18], [8.58, 11.83, 6.87], [5.82, 5.23, 7.77], [3.7, 8.04, 11.71], [2.12, 1.15, 6.29], [3.7, 4.22, 8.23], [6.88, 11.78, 4.39], [6.53, 6.06, 9.88], [9.76, 4.67, 6.2], [7.03, 11.87, 11.46], [5.07, 12.23, 8.59], [3.79, 0.79, 10.28], [4.79, 12.12, 12.1], [3.34, 10.33, 0.38], [1.57, 0.48, 10.73], [9.42, 3.71, 9.33], [10.56, 1.13, 5.55], [6.42, 6.03, 2.26], [8.15, 3.13, 11.29], [5.52, 2.76, 5.27], [2.48, 7.28, 7.37], [6.02, 4.11, 11.09], [8.49, 2.01, 7.91], [1.43, 1.56, 0.8], [2.19, 2.86, 2.57], [1.04, 6.44, 5.8], [5.61, 0.7, 6.47], [8.88, 6.03, 9.81], [10.53, 10.4, 4.92], [2.85, 1.11, 4.04], [5.22, 1.0, 3.64], [9.85, 5.51, 11.93], [11.61, 7.55, 5.04], [8.26, 9.59, 8.75], [9.35, 8.07, 3.56], [8.36, 7.3, 1.63], [10.27, 3.59, 4.1], [3.75, 11.83, 5.89], [10.64, 5.82, 2.33], [1.34, 4.23, 5.32], [9.07, 10.86, 2.38], [7.22, 9.57, 11.01], [5.97, 9.18, 3.19], [7.37, 0.15, 9.25], [9.7, 7.03, 6.23], [5.5, 8.18, 10.16], [1.08, 9.89, 5.63], [0.15, 3.82, 3.3], [12.24, 2.08, 10.9], [5.42, 1.36, 1.3], [8.38, 3.82, 1.72], [7.62, 1.34, 0.44], [0.25, 4.44, 0.36], [7.62, 9.39, 1.07], [3.28, 7.62, 3.03], [5.27, 7.02, 4.13], [7.33, 3.66, 6.64]]}}, "density": {"method": "It's an input.", "g_per_cm3": 2.14}, "pressure": {"method": "The static pressure at that density, in r²SCAN+rVV10 by our DFT code.", "known_error": "It was within 1.5 GPa of VASP's in 19 films. It depends on the quench, and isn't a prediction of a deposited film's stress.", "gpa": -1.7}, "thermal_conductivity": {"method": "Calculated by the harmonic theory of Allen and Feldman, in r²SCAN+rVV10 without spin, by our plane-wave PAW DFT code. That relaxed the cell's atoms again at its volume, to 0.003 eV/Å, and found its force constants by perturbation theory, at 500 eV and the k-point (¼, ¼, ¼). They were interpolated to 4×4×4 wavevectors. The long-ranged forces of the Born charges are left out in this cell, where the filled and empty levels at that k-point, which may be a defect's, lie within 0.5 eV, and the levels there are smeared by 0.05 eV. A mode's diffusivity sums its couplings to the others by the heat flux, and we gave that sum's delta function a Gaussian's standard deviation of 1.2 meV, which is four spacings of the lower half of the modes. The modes have Bose–Einstein statistics, and the structure is frozen at every temperature. Anharmonicity, the long free paths of sound waves, any electrons' heat and a film's interfaces are left out.", "known_error": "It failed its check, and can read far too low. For 17 films of silicon nitride, silicon and carbon at room temperature, it gave a median 0.7 of the measured value, and 0.4 to 1.0 for eight in ten. It told them apart no better than one constant does. Hydrogenated silicon came out at a third of the measured value, and a bulk diamond-like carbon at under a tenth. Three carbon films read 0.8 to 1.5 at room temperature, and 0.4 to 0.9 at 100 K.", "cautions": ["Some of these results are doubtful; see the notes after them."], "at_300_k_w_per_m_k": 0.591, "along_x_y_and_z_at_300_k_w_per_m_k": [0.517, 0.665, 0.59], "by_temperature_w_per_m_k": {"100 K": 0.323, "150 K": 0.442, "200 K": 0.516, "250 K": 0.561, "300 K": 0.591, "400 K": 0.625, "500 K": 0.643, "600 K": 0.653}, "notes_on_the_results": {"cautions": ["In this cell, halving or doubling the Gaussian changes the value at 100 K by 11%."]}}, "run_times": ["r²SCAN+rVV10 relaxation, perturbation theory and Allen–Feldman sums in our DFT code (107 atoms): 1,852 s on 16 vCPUs (AMD EPYC)."]}